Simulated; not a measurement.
{"formula": "AgAuSbTe3", "space_group": "P2_1/m", "property": "Bader charges", "method": {"name": "r²SCAN+rVV10, with Bader's analysis of the density", "program": "our DFT code", "known_error": "In our tests on over 100 crystals, our DFT code's and VASP's mean charges of an element differed by 0.01 e in the median, and by about 0.3 e at most, in perchlorates, where our DFT code's match a calculation with all the electrons."}, "notes": ["Sites are numbered by element in the order of the structure's list, and are given only where an element's atoms differ by 0.05 e or more.", "A Bader charge is not an oxidation state: in a salt it's usually smaller, and in an alloy it also counts how the atoms share the space.", "Our own script averages the atoms' charges, and gives any maximum of the density on a bond between two like atoms of a non-metal or metalloid to those atoms.", "Electrons between the atoms, as in an electride, count as an atom's unless the density has a maximum there.", "The values leave out spin–orbit coupling."], "values": {"mean_charges_e": {"Ag": 0.16, "Au": -0.24, "Sb": 0.56, "Te": -0.16}, "charges_of_unlike_sites_e": {"Te1": -0.29, "Te2": 0.06, "Te3": -0.26}, "mean_basin_volumes_Å3": {"Ag": 20.1, "Au": 22.9, "Sb": 25.1, "Te": 32.2}}, "structure": {"cell": {"a": 8.296, "b": 4.359, "c": 9.149, "beta": 94.92}, "sites": [["Ag", "2e", 0.1412, 0.25, 0.161], ["Au", "2e", 0.6015, 0.25, 0.5011], ["Sb", "2e", 0.6437, 0.25, 0.1755], ["Te", "2e", 0.1046, 0.25, 0.8511], ["Te", "2e", 0.2108, 0.25, 0.4679], ["Te", "2e", 0.6196, 0.25, 0.8578]], "relaxed_in": "r²SCAN+rVV10", "starting_structure": "a calculated one from the Alexandria database"}, "ground_state": {"method": "r²SCAN+rVV10", "program": "our DFT code", "energy_above_hull_meV_per_atom": 45, "magnetic_order": "none"}, "run_times": {"this_property": ["Our DFT code, r²SCAN+rVV10 single point with Bader charges (12 atoms, 300 k-points): 21 s on 16 vCPUs (AMD EPYC)."]}}